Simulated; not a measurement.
{"formula": "RbCrP2Se2S5", "space_group": "C2", "property": "effective masses", "method": {"name": "r²SCAN+rVV10 without spin–orbit coupling or phonons, as the bare bands' conductivity masses, averaged over each edge's carriers at 300 K", "program": "The DFT code and BoltzTraP2 26.3.1"}, "notes": ["A carrier's mass is the harmonic mean over directions.", "The distance to the next band is the least at one k-point, among the states within 0.1 eV of the edge.", "The moments are held in their order, which a real crystal may have lost at 300 K. Another order, even of nearly the same energy, can halve or double a heavy mass.", "Values are capped at 50 mₑ. A heavier mass is only rough, and the interpolation's noise can make it far too light.", "The remaining notes are on the crystal's structure and ground state.", "Without a U, the gap in r²SCAN+rVV10 of a compound with moments on an open d shell can be several times too narrow.", "r²SCAN+rVV10 can choose the wrong magnetic order, or give one to a crystal that really has none."], "caution": "Some of these results are doubtful; see the notes after them.", "values": {"electron_mass_mₑ": 3.7, "electron_masses_by_direction_mₑ": {"along b": 1.5, "at 13° from a": 12, "at 13° from the normal to the ab plane": 15}, "electron_density_of_states_mass_mₑ": 6.9, "effective_density_of_conduction_states_at_300_K_per_cm3": 4.6e+20, "distance_to_the_next_conduction_band_of_its_spin_eV": 0.0, "hole_mass_mₑ": 1.8, "hole_masses_by_direction_mₑ": {"along [101]": 0.63, "at 17° from [10−1]": 34, "along b": "over 50"}, "hole_density_of_states_mass_mₑ": 4.8, "effective_density_of_valence_states_at_300_K_per_cm3": 2.6e+20, "distance_to_the_next_valence_band_of_its_spin_eV": 0.19}, "structure": {"cell": {"a": 8.713, "b": 9.748, "c": 6.515, "beta": 96.7}, "sites": [["Rb", "2a", 0, 0, 0], ["Cr", "2b", 0, 0.6148, 0.5], ["P", "4c", 0.1988, 0.2718, 0.5776], ["Se", "4c", 0.1614, 0.6403, 0.2032], ["S", "2b", 0, 0.1438, 0.5], ["S", "4c", 0.1436, 0.446, 0.7181], ["S", "4c", 0.1788, 0.7847, 0.6667]], "relaxed_in": "r²SCAN+rVV10", "starting_structure": "a calculated one from the Open Quantum Materials Database"}, "ground_state": {"method": "r²SCAN+rVV10", "program": "dft", "energy_above_hull_meV_per_atom": 5, "magnetic_order": "antiferromagnetic"}, "notes_on_the_results": {"notes": ["Holes: 0.63 mₑ along [101], 33.7 at 17° from [10−1] and 57 along b, with a harmonic mean of 1.84. Their density-of-states mass, with all bands and valleys, is 4.78 mₑ. At the edge's own wavevector, the next band of its spin lies 0.27 eV lower. Among the states within 0.1 eV of the edge, that vertical distance falls to about 0.19 eV.", "HSE06 puts a band edge in another valley, so the masses may differ from these.", "The magnetic cell is twice as large as the crystal's primitive cell. That folds the bands, so the next band can be the same one, brought from another wavevector."], "on_the_method": {"known_error": "We have no test on magnets or on bands as narrow as its electrons', whose masses depend strongly on the functional, and whose real carriers often hop as small polarons."}}, "run_times": {"this_property": ["r²SCAN+rVV10 single point with band energies, 6 runs (22 atoms, 72 k-points, spin-polarised): from 19 s (bands at 1 k-point) to 2.9 min (bands at 320 k-points) on 16 vCPUs (AMD EPYC), summing to 9.7 min.", "BoltzTraP2, band interpolation and Boltzmann transport (22 atoms, 16 bands, 521 irreducible k-points): 6 s on 4 vCPUs (AMD EPYC).", "Together these used 2.6 vCPU-hours."]}}